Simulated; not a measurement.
{"formula": "Ca(HF2)2", "space_group": "Fddd", "property": "Seebeck coefficient against doping and temperature", "of": {"carriers": "holes"}, "method": {"name": "Boltzmann equation at a constant relaxation time, on HSE06's bands with spin–orbit coupling", "program": "The DFT code and BoltzTraP2 26.3.1", "known_error": "In our only tests with gaps over 1 eV in r²SCAN, on three oxides and TiCoSb, whose gaps reach 2.2 eV, it fell short of all 14 measured coefficients, typically by a third. Our tests had bands that were fitted to HSE06's levels at fewer k-points."}, "notes": ["Each mass is that of one parabolic band with as many holes and the same conductivity or Seebeck coefficient.", "The values without an axis are for grains of all orientations side by side.", "While one sign of carrier conducts, the coefficient depends on how the relaxation time changes with energy, and not on its length. The second set of values has scattering in proportion to the density of states, which in doped crystals missed measurements by more, nearly always falling short, and sometimes had the wrong sign.", "Doping only moves the Fermi level in the static crystal's bands, which is crude at 10²¹ per cm³. Phonon drag and polarons are left out, and whether the crystal can be so doped or so heated isn't calculated.", "The remaining notes are on the crystal's structure and ground state.", "The gap of a halide in r²SCAN is typically 25 to 35% too narrow, by our tests."], "caution": "Some of these results are doubtful; see the notes after them.", "values": {"net_doping_per_cm3": [1e+18, 1e+19, 1e+20, 1e+21], "seebeck_coefficient_microvolt_per_K": {"300 K": [742, 544, 348, 175], "600 K": [864, 666, 468, 277], "900 K": [923, 724, 526, 330]}, "seebeck_coefficient_with_scattering_by_density_of_states_microvolt_per_K": {"300 K": [664, 466, 270, 93], "600 K": [774, 576, 378, 189], "900 K": [845, 646, 448, 255]}, "seebeck_coefficient_by_axis_microvolt_per_K": {"a": {"300 K": [727, 529, 333, 160], "600 K": [867, 669, 471, 284], "900 K": [938, 740, 542, 347]}, "b": {"300 K": [769, 571, 375, 200], "600 K": [872, 674, 476, 282], "900 K": [915, 716, 518, 321]}, "c": {"300 K": [697, 499, 302, 117], "600 K": [816, 617, 420, 233], "900 K": [913, 714, 517, 326]}}, "conductivity_over_relaxation_time_1e18_per_ohm_m_s": {"300 K": [0.004, 0.04, 0.39, 3.6], "600 K": [0.0029, 0.029, 0.29, 2.8], "900 K": [0.0023, 0.023, 0.23, 2.3]}, "conductivity_over_relaxation_time_by_axis_1e18_per_ohm_m_s": {"a": {"300 K": [0.0041, 0.041, 0.4, 3.4], "600 K": [0.0028, 0.028, 0.27, 2.6], "900 K": [0.0023, 0.023, 0.23, 2.3]}, "b": {"300 K": [0.0057, 0.057, 0.57, 5.7], "600 K": [0.0049, 0.049, 0.49, 4.8], "900 K": [0.0039, 0.039, 0.39, 3.8]}, "c": {"300 K": [0.0021, 0.021, 0.21, 1.6], "600 K": [0.001, 0.01, 0.099, 0.87], "900 K": [0.0007, 0.007, 0.069, 0.66]}}, "fermi_level_below_the_valence_band_top_eV": {"300 K": [-0.16, -0.1, -0.04, 0.04], "600 K": [-0.39, -0.27, -0.15, -0.02], "900 K": [-0.64, -0.47, -0.29, -0.1]}, "conductivity_mass_in_electron_masses": {"300 K": [7.1, 7.1, 7.2, 7.9], "600 K": [9.7, 9.7, 9.8, 10], "900 K": [12, 12, 12, 12]}, "seebeck_mass_in_electron_masses": {"300 K": [6.8, 6.9, 6.9, 7.7], "600 K": [8.8, 8.8, 8.8, 9.1], "900 K": [9.2, 9.2, 9.2, 9.3]}, "highest_power_factor_over_relaxation_time_1e10_W_per_m_K2_s": {"300 K": 11, "600 K": 21, "900 K": 25}, "doping_at_that_power_factor_per_cm3": {"300 K": 1e+21, "600 K": 1e+21, "900 K": 1e+21}, "seebeck_coefficient_at_that_power_factor_microvolt_per_K": {"300 K": 175, "600 K": 277, "900 K": 330}, "gap_of_these_bands_eV": 10.15}, "structure": {"origin_choice": 2, "cell": {"a": 5.543, "b": 10.102, "c": 10.517}, "sites": [["Ca", "8a", 0.125, 0.125, 0.125], ["H", "16g", 0.125, 0.125, 0.5053], ["F", "32h", 0.0359, 0.3054, 0.9932]], "relaxed_in": "r²SCAN", "starting_structure": "a calculated one from the Materials Project"}, "ground_state": {"method": "r²SCAN", "program": "dft", "energy_above_hull_meV_per_atom": 0, "magnetic_order": "none"}, "notes_on_the_results": {"notes": ["The holes are so heavy that they may hop rather than move in bands, which the calculation assumes.", "HSE06's levels were calculated at every k-point. A rough fit to them, from r²SCAN's bands, served only to choose the first of those k-points.", "The bands have a gap of 10.15 eV, against a gap of 8.67 eV in r²SCAN with spin–orbit coupling.", "Within 0.3 eV of their top, the valence bands have maxima at Γ (one valley), at the zone-boundary point k = (0, 0, 1) (one valley, 0.12 eV lower), at Γ (one valley, 0.12 eV lower), at a point near k = (0.35, 0.99, 0.01) (2 valleys, 0.19 eV lower) and further off at other points. Here k is in the reciprocal axes of the conventional cell. Valleys with a barrier of under 15 meV between them count as one. Where two bands cross, the interpolation can make the crossing look like a valley.", "The sums count the calculated bands' states within 1.2 eV of the band edges, with BoltzTraP2's limit on the Fermi function's argument (fd._FD_XMAX) set to 60. For the second set, our script finds the mean squared velocity at each energy in bins of 0.005 meV, on up to eight randomly shifted k-meshes.", "BoltzTraP2 interpolated the bands from 136 k-points that symmetry leaves distinct, and misses further points near the edges by about 1 meV. As a check, the sums were repeated with those further points in the interpolation, with other random shifts. That changes the given tables of Seebeck coefficients and conductivities by 1% or less, with a coefficient's size taken as at least 86 μV/K and at most 500.", "The highest power factor is sought among the dopings of 10¹⁷ to 10²¹ per cm³ that give the coefficient the carriers' own sign, and leave the Fermi level within 0.5 eV of the gap. At 300, 600 and 900 K it is still rising at one of those limits."]}, "run_times": {"this_property": ["r²SCAN+SOC single point with band energies, 5 runs (14 atoms, 4×4×4 k-mesh): from 6 s (bands at 12 k-points) to 16 s (bands at 57 k-points) on 16 vCPUs (AMD EPYC), summing to 49 s.", "Gaussian-process model of a hybrid's correction to the bands, 4 runs: 1 to 3 s each on 4 vCPUs (Intel Xeon), summing to 8 s.", "HSE06+SOC single point with band energies, 3 runs (14 atoms, 45 k-points, light settings): from 49 s to 50 s (both of those: bands at 14 k-points) on 16 vCPUs (AMD EPYC), summing to 2.5 min.", "HSE06+SOC single point with band energies, 2 runs (14 atoms, 45 k-points, light settings): 95 s (bands at 3 k-points) and 5.3 min (bands at 157 k-points) on 16 vCPUs (Intel Xeon).", "BoltzTraP2, band interpolation and Boltzmann transport, 2 runs (14 atoms, 15 bands): 48 s (136 irreducible k-points) and 52 s (160 irreducible k-points) on 4 vCPUs (AMD EPYC).", "BoltzTraP2, band interpolation and search for valleys (14 atoms, 15 bands, 136 irreducible k-points): 4 s on 4 vCPUs (AMD EPYC).", "Together these used 2.9 vCPU-hours."]}}